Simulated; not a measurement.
{"subject": "3C-SiC with As on 0.926% of the Si sites (4.5×10²⁰ cm⁻³)", "series": ["Dopants on 0.926% of the Si sites of 3C-SiC (4.5×10²⁰ cm⁻³)", "As on Si in 3C-SiC"], "host": {"name": "3C-SiC", "space_group": "F-43m", "conventional_vectors_ang": {"a": [4.357, 0.0, 0.0], "b": [0.0, 0.0, 4.357], "c": [0.0, -4.357, 0.0]}, "about": "Its lattice was relaxed beforehand in our DFT code, with r²SCAN.", "conduction_edge_at": "X", "valence_edge_at": "Γ"}, "cell": {"about": "One neutral dopant in a periodic cell with the undoped lattice, so the dopants form an ordered array, all of them substitutional, with no pairs, clusters or compensating defects. It doesn't show whether so much can be dissolved, or how much of it would be active in a real sample. In particular, one neutral dopant can't form a negative DX centre by taking another's electron.", "formula": "Si107C108As", "nearest_dopants_apart_ang": 13.1, "vectors_ang": [[13.07, 0.0, 0.0], [0.0, 13.07, 0.0], [0.0, 0.0, 13.07]]}, "structure": {"method": "r²SCAN in VASP 6.6.1 (our patched build), on a k-mesh of 3×3×3, through Γ, with our own optimiser. PBEsol first relaxed 6 starts with no symmetry in a cell of 64 atoms: the dopant on its site, with its neighbours moved out or in, with a bond broken in either of two ways, and shaken. r²SCAN then relaxed the lowest few there, each with the symmetry that it nearly had, and the best once more with no symmetry and a bond stretched. The lowest, and up to three others that might be lower at this concentration, were then relaxed in this cell. A form with less symmetry is taken only if it's lower by about 0.03 eV. In r²SCAN, a dopant whose valence differs from the replaced atom's began with a moment, and unless one is given lost it, or was lower without it. A hybrid's own relaxation, which wasn't run, might trap a carrier that this leaves free.", "site": "Si site, beside 4 C", "point_group": "-43m", "keeps_the_site's_symmetry": true, "dopant's_move_ang": 0.0, "bonds_ang": ["C 1.930", "C 1.930", "C 1.930", "C 1.930"], "the_replaced_atom's_bonds_ang": ["C 1.887", "C 1.887", "C 1.887", "C 1.887"], "atoms_near_the_dopant_ang": ["As 0.000 0.000 0.000", "C 1.114 -1.114 -1.114", "C 1.114 1.114 1.114", "C -1.114 -1.114 1.114", "C -1.114 1.114 -1.114", "Si -0.013 2.200 2.200", "Si 0.013 2.200 -2.200", "Si 0.013 -2.200 2.200", "Si -0.013 -2.200 -2.200", "Si 2.200 -0.013 2.200", "Si 2.199 0.013 -2.200", "Si 2.200 2.200 -0.013", "Si 2.200 -2.200 0.013", "Si -2.200 0.013 2.200", "Si -2.200 -0.013 -2.200", "Si -2.200 2.200 0.013", "Si -2.200 -2.200 -0.013", "C 1.090 -1.090 3.269", "C 1.090 1.090 -3.269", "C 1.090 3.269 -1.090", "C 1.090 -3.269 1.090", "C 3.269 -1.090 1.090", "C 3.269 1.090 -1.090", "C -3.269 -1.090 -1.090", "C -3.269 1.090 1.090", "C -1.090 -1.090 -3.269", "C -1.090 1.090 3.269", "C -1.090 3.269 1.090", "C -1.090 -3.269 -1.090"]}, "lattice_strain": {"method": "r²SCAN in VASP 6.6.1 (our patched build): the doped cell's stress, less the undoped cell's and corrected for the plane waves' cutoff and the forces left on its atoms, over the host's stiffness. This is the strain that would free the cell, to first order, averaged over the dopant's orientations. It includes the free carriers' own effect. The bands below are at the undoped lattice, and the gap's further change is the undoped host's under this strain, in r²SCAN.", "known_error": "Against measured lattices, for 17 dopants in Si, Ge, diamond, GaAs, GaSb and two oxides, the median error in the strain over the dopants' density was 0.25 Å³, or 9%, with every sign right, which passed our check. In those oxides, Nb's in SrTiO₃ was 1% too large, and Sn's in In₂O₃ 37% too small. It has no layered host.", "mean_linear_strain_percent": 0.027, "linear_strain_over_the_dopants'_density_ang3": 0.6, "gap's_further_change_eV": 0.001}, "bands": {"method": "Each method is a self-consistent run in VASP 6.6.1 (our patched build) on the structure above, with a Gaussian smearing of 0.08 eV and no spin–orbit coupling. Our own script unfolds its orbitals by projecting them on the host's Bloch states. A doped cell's band edge is where most of the weight of the host's edge state has gone, so the dopant's own states may lie in the gap beyond it. Where the dopant splits degenerate states, an edge or valley is the mean of those that fold onto one k-point of the cell. Changes are from the same cell with no dopant, and an edge's own shift is against the mean potential at the cores of the host's atoms beyond the dopant's neighbours. A share on an atom is that of the weight within all the atoms' spheres. Carriers count as free where over half of their orbital (or 35%, if that gives a whole number of them) lies on the host's few states nearest the edge, or nearly all on its nearest dozen, and the edge itself holds some. Two filled orbitals that share one such state evenly count as one. The plane waves reach 430 eV, with the PAW files As_GW, C_GW and Si_GW. The undoped host's Fermi surface for that many carriers comes from fine k-meshes of its primitive cell, in the same method, at 0 K, and gives the rigid bands' values. The unfolded band's shift and slope at 2 pairs of k-points then give the values with the dopant, and those with the same carriers in a uniform background in its place. Those points lie away from the array's Bragg planes, on HSE06's surface for the nearest of 0.5, 1, 2 or 3 carriers in the cell. An ordered array also slows an orbital just by mixing in the host's states that it folds nearby, as a random alloy wouldn't. So the slope is divided by that which the same mixture of up to 14 of the nearest would have in the rigid bands. The Fermi level and the edges keep the array's repulsion between those states, except among nearly level ones, whose mean is taken. The optical mass is ne²/ε₀ωp², with ωp unscreened, so a measured plasma edge lies lower by about √ε∞. It has no enhancement by phonons. None of these functionals has the carriers' dynamical screening, which narrows a real doped crystal's gap, and only the hybrid has part of their exchange.", "known_error": "The masses missed our check against measured plasma energies: for 10 pairs of host and dopant, HSE06's median error was 32%, and the meta-GGAs' 19 to 34%. In HSE06, Mo in In₂O₃ got no mass, and counts as a miss. P in Ge was within 1%, Sn in In₂O₃ about 10% too light, C in GaAs 45% too heavy, and Nb in SrTiO₃ 65% too light. Two labs' masses for Al in ZnO themselves differ by a factor of 1.8. The rise of the absorption edge, or of the Fermi level over the valence edge, missed our check: for 10 donors in oxides and GaN, HSE06's was always above the measured one, by a median of 0.24 eV, or 82%, and the meta-GGAs' by 0.23 to 0.29 eV. It had the right order in 39 of the 41 pairs of one lab's samples that differ by over 0.05 eV. The gap's narrowing by carriers missed our check: for Si in β-Ga₂O₃ and Zn in GaAs, HSE06 gave only about 12% of that inferred from measurements, and the meta-GGAs about 5%. In our tests on F in ZnO and Al in Si, a cutoff of 620 eV with finer grids moved the meta-GGAs' change of gap, Fermi level and mass by at most 1%. For Al in 54 atoms of Si, a finer k-mesh moved HSE06's by 3%, 1% and under 1%. The array's shape matters. For 147 dopants in two shapes of cell, scaled to one concentration, r²SCAN's change of gap differed by a median of 0.012 eV (28% of it), and for one in ten by over 0.04 eV, or more than its own size. Between two shapes of cell, for 120 donors and acceptors in r²SCAN, the dopant's effect on the Fermi level differed by a median of 0.006 eV (2% of its depth), and for one in ten by over 0.04 eV (9%). Its effect on the mass differed by under 4% of the mass for nine in ten.", "r²SCAN, a meta-GGA": {"k_mesh": "4×4×4, shifted off Γ", "spin": "It was run without spin.", "outcome": "Each dopant gives 1 free electron to the host's conduction band, or 4.5×10²⁰ cm⁻³.", "undoped_gap_eV": 1.72, "gap_change_eV": -0.009, "conduction_edge": {"shift_eV": -0.023, "weight_kept_percent": 100, "on_the_dopant_percent": 1.3}, "valence_edge": {"shift_eV": -0.015, "weight_kept_percent": 99, "on_the_dopant_percent": 0.1}, "free_electrons": {"with_the_dopant": {"fermi_level_above_the_conduction_edge_eV": 0.301, "fermi_level_above_the_valence_edge_eV": 2.013, "optical_mass_in_electron_masses": 0.327, "unscreened_plasma_energy_eV": 1.37}, "undoped_in_a_uniform_background": {"gap_change_eV": -0.004, "fermi_level_above_the_conduction_edge_eV": 0.305, "optical_mass_in_electron_masses": 0.326, "unscreened_plasma_energy_eV": 1.38}, "undoped_with_rigid_bands": {"fermi_level_above_the_conduction_edge_eV": 0.305, "optical_mass_in_electron_masses": 0.326, "unscreened_plasma_energy_eV": 1.38, "states_at_the_fermi_level_per_eV_cm3": 2.3e+21}, "rigid_bands'_change_with_spin_orbit_coupling": {"fermi_level's_depth_eV": -0.001, "optical_mass_percent": 0}}, "band_at_the_fermi_surface": {"slope_over_the_undoped_band's": 1.0, "at_each_pair_of_k_points": [1.0, 1.0], "with_only_the_seven_nearest_put_down_to_the_array": 1.0, "with_the_array's_own_slowing": 0.99, "weight_kept_percent": 99, "on_the_dopant_percent": 1.5, "mostly_in_its_shell": "p", "on_the_replaced_atom_when_undoped_percent": 0.6}}, "TASK, a meta-GGA made for band gaps": {"k_mesh": "4×4×4, shifted off Γ", "spin": "It was run without spin.", "outcome": "Each dopant gives 1 free electron to the host's conduction band, or 4.5×10²⁰ cm⁻³.", "undoped_gap_eV": 1.99, "gap_change_eV": -0.017, "conduction_edge": {"shift_eV": -0.033, "weight_kept_percent": 100, "on_the_dopant_percent": 1.4}, "valence_edge": {"shift_eV": -0.015, "weight_kept_percent": 99, "on_the_dopant_percent": 0.1}, "free_electrons": {"with_the_dopant": {"fermi_level_above_the_conduction_edge_eV": 0.321, "fermi_level_above_the_valence_edge_eV": 2.293, "optical_mass_in_electron_masses": 0.308, "unscreened_plasma_energy_eV": 1.42}, "undoped_in_a_uniform_background": {"gap_change_eV": -0.014, "fermi_level_above_the_conduction_edge_eV": 0.325, "optical_mass_in_electron_masses": 0.307, "unscreened_plasma_energy_eV": 1.42}, "undoped_with_rigid_bands": {"fermi_level_above_the_conduction_edge_eV": 0.324, "optical_mass_in_electron_masses": 0.307, "unscreened_plasma_energy_eV": 1.42, "states_at_the_fermi_level_per_eV_cm3": 2.2e+21}}, "band_at_the_fermi_surface": {"slope_over_the_undoped_band's": 1.0, "at_each_pair_of_k_points": [1.0, 1.0], "with_only_the_seven_nearest_put_down_to_the_array": 1.0, "with_the_array's_own_slowing": 0.99, "weight_kept_percent": 99, "on_the_dopant_percent": 1.6, "mostly_in_its_shell": "p", "on_the_replaced_atom_when_undoped_percent": 0.6}}, "LAK, a meta-GGA made for gaps and bonding": {"k_mesh": "4×4×4, shifted off Γ", "spin": "It was run without spin.", "outcome": "Each dopant gives 1 free electron to the host's conduction band, or 4.5×10²⁰ cm⁻³.", "undoped_gap_eV": 2.135, "gap_change_eV": -0.02, "conduction_edge": {"shift_eV": -0.034, "weight_kept_percent": 100, "on_the_dopant_percent": 1.4}, "valence_edge": {"shift_eV": -0.015, "weight_kept_percent": 99, "on_the_dopant_percent": 0.1}, "free_electrons": {"with_the_dopant": {"fermi_level_above_the_conduction_edge_eV": 0.292, "fermi_level_above_the_valence_edge_eV": 2.407, "optical_mass_in_electron_masses": 0.336, "unscreened_plasma_energy_eV": 1.35}, "undoped_in_a_uniform_background": {"gap_change_eV": -0.015, "fermi_level_above_the_conduction_edge_eV": 0.296, "optical_mass_in_electron_masses": 0.335, "unscreened_plasma_energy_eV": 1.36}, "undoped_with_rigid_bands": {"fermi_level_above_the_conduction_edge_eV": 0.295, "optical_mass_in_electron_masses": 0.336, "unscreened_plasma_energy_eV": 1.36, "states_at_the_fermi_level_per_eV_cm3": 2.4e+21}}, "band_at_the_fermi_surface": {"slope_over_the_undoped_band's": 1.0, "at_each_pair_of_k_points": [1.0, 1.0], "with_only_the_seven_nearest_put_down_to_the_array": 1.0, "with_the_array's_own_slowing": 0.99, "weight_kept_percent": 99, "on_the_dopant_percent": 1.7, "mostly_in_its_shell": "p", "on_the_replaced_atom_when_undoped_percent": 0.7}}, "no_result": {"HSE06": "It wasn't run in this cell."}, "agreement": "The methods agree on the number of free carriers. At the undoped lattice the gap changes by no more than 0.01 eV in r²SCAN, and narrows in TASK and LAK. Against the rigid bands', the optical mass changes by no more than 8% in r²SCAN, TASK and LAK."}, "run_times": ["PBEsol relaxation of a doped cell in VASP, 6 runs (64 atoms): 92 to 232 s each on 8 vCPUs (AMD EPYC).", "r²SCAN relaxation of a doped cell in VASP (64 atoms): 415 s on 16 vCPUs (AMD EPYC).", "r²SCAN relaxation of a doped cell in VASP, 2 runs (64 to 216 atoms): 984 to 1,769 s each on 32 vCPUs (AMD EPYC).", "r²SCAN bands of the doped cell in VASP (216 atoms): 1,403 s on 32 vCPUs (AMD EPYC).", "r²SCAN stress of the doped cell in VASP (216 atoms): 1,433 s on 32 vCPUs (AMD EPYC).", "r²SCAN stress of the undoped cell in VASP (216 atoms): 1,620 s on 32 vCPUs (AMD EPYC).", "r²SCAN bands of the undoped cell in VASP (216 atoms): 1,321 s on 32 vCPUs (AMD EPYC).", "r²SCAN bands of the undoped cell with carriers in a uniform background in VASP (216 atoms): 1,504 s on 32 vCPUs (AMD EPYC).", "TASK bands of the doped cell in VASP (216 atoms): 1,140 s on 32 vCPUs (AMD EPYC).", "TASK bands of the undoped cell in VASP (216 atoms): 814 s on 32 vCPUs (AMD EPYC).", "TASK bands of the undoped cell with carriers in a uniform background in VASP (216 atoms): 1,778 s on 32 vCPUs (AMD EPYC).", "LAK bands of the doped cell in VASP (216 atoms): 1,377 s on 32 vCPUs (AMD EPYC).", "LAK bands of the undoped cell in VASP (216 atoms): 1,505 s on 32 vCPUs (AMD EPYC).", "LAK bands of the undoped cell with carriers in a uniform background in VASP (216 atoms): 1,696 s on 32 vCPUs (Intel Xeon)."]}